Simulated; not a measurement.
{"formula": "RuP2", "space_group": "Pnnm", "property": "an insulator's gap by self-consistent GW, the same whatever the starting functional", "method": {"name": "QSGW, starting from the crystal as relaxed in r²SCAN", "program": "VASP 6.6.1; our DFT code", "as_run": ["QSGW, by VASP on top of our DFT code's G₀W₀, on the structure that r²SCAN relaxed in our DFT code, without spin–orbit coupling or phonons. Starting from HSE06, the levels and orbitals are iterated in both G and the screening."], "by_quantity": ["band gap, least direct gap: QSGW"], "in_general": "Quasiparticle self-consistent GW iterates the levels and orbitals until they reproduce themselves, so it doesn't depend on the starting functional. Its screening lacks the attraction between electrons and holes and is too weak, so its gaps were 0.55 eV wider than measured ones on average over 154 crystals (Großmann and colleagues, 2025). Spin–orbit coupling and phonons, which both narrow gaps, are left out. Our DFT code calculates the first step and VASP the further cycles. Our own scripts extrapolate the first step in plane waves and k-points, add the cycles' change, corrected for their coarse mesh, and interpolate onto denser bands."}, "notes": ["QSGW, by VASP on top of our DFT code's G₀W₀, on the structure that r²SCAN relaxed in our DFT code, without spin–orbit coupling or phonons. Starting from HSE06, the levels and orbitals are iterated in both G and the screening."], "values": {"band_gap_by_QSGW_in_eV": 0.97, "least_direct_gap_by_QSGW_in_eV": 1.59}, "structure": {"cell": {"a": 5.116, "b": 5.902, "c": 2.896}, "sites": [["Ru", "2a", 0, 0, 0], ["P", "4g", 0.1628, 0.3736, 0]], "relaxed_in": "r²SCAN", "starting_structure": "a measured one from the Crystallography Open Database"}, "notes_on_the_results": {"notes": ["Band gap by QSGW: 0.97 eV, indirect, from the zone-boundary point k = (0, 0.5, 0.5) to a point near k = (0, 0, 0.22). The least direct gap is 1.59 eV, at a point near k = (0, 0.25, 0.22). In r²SCAN the valence-band top lies elsewhere, at a point near k = (0.49, 0.5, 0.14). Here k is in the reciprocal axes of the conventional cell.", "Between the two edge states HSE06 gives a gap of 1.06 eV, one step of GW from it gives 1.16 and QSGW gives 0.97."], "on_the_method": {"caveats": ["The numerical error is about ±0.22 eV, its largest part from the wide broadening with which the cycles were run."], "uncertainty_of_the_calculation": {"band gap": "0.22 eV"}}}, "run_times": {"this_calculation": ["Our DFT code, G₀W₀@HSE06 quasiparticle energies with their ground state (6 atoms, 64 k-points, 225 bands, 100 eV screening cutoff): 50 s on 4 vCPUs (Intel Xeon).", "Our DFT code, G₀W₀@HSE06 quasiparticle energies with their ground state (6 atoms, 128 k-points, 225 bands, 100 eV screening cutoff): 20 s on 16 vCPUs (Intel Xeon).", "Our DFT code, G₀W₀@r²SCAN quasiparticle energies with their ground state, 4 runs (6 atoms, 4 k-points): from 6 s (225 bands, 100 eV screening cutoff) to 39 s (1,615 bands, 400 eV screening cutoff) on 4 vCPUs (Intel Xeon), summing to 71 s.", "Our DFT code, r²SCAN single point with band energies (6 atoms, 270 k-points, bands at 34 k-points): 8 s on 4 vCPUs (Intel Xeon)."]}}